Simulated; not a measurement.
{"series": "Scattering at Rh(111), with about 8 annealed adsorbed atoms on each nm²", "what_changes": "the element", "about": "These values are gathered from the members' own records, and the series may have further members that aren't given here. A pair of members is compared in the methods that have both. The methods disagree on it if two put it in opposite orders, each by more than any stated margin, and it's otherwise too close to tell if one is within that margin. Signs are counted likewise. A percentage is null where the mean size is within the margin. Agreement between methods doesn't show that they're right.", "quantities": [{"quantity": "drift_lost", "methods_and_checks": ["Plane-wave PAW DFT in the DFT code gave the probabilities with which the face reflects each Bloch state at the Fermi level of a half-infinite crystal into each other one. Boltzmann's equation then gave what that costs a current along the face, with the crystal's own band velocities and one mean free path for all states. Nothing is fitted. Structures were relaxed in r²SCAN (with rVV10 under a sheet), in cells about 1 nm wide, but for steps and ordered layers. A learned potential first relaxed any defects and roughness, and annealed or melted any cover that was laid at random, which may have ordered. All methods share those structures. Faces and their endings were chosen by their geometry, and not by their energies. drift_lost is 0 for a face that keeps every electron's velocity along it, and 1 for a diffuse one, and it passes 1 where electrons are turned back. One minus it is the specularity that gives a thick film the same resistivity under Fuchs' boundary condition on this crystal's own Fermi surface. That isn't the one that the free-electron formula would fit, nor the share that keeps its wavevector. The added resistivity times the thickness is for one such face on a film that is much thicker than the mean free path, and doesn't depend on that path. Both are means over the current's directions in the face, unless one is named. A point defect's cross-section is the rise in drift_lost over the flat bare face's, times the area for each defect. The atoms are frozen. Left out are roughness on scales beyond the cell, any conduction by surface states or by a covering layer itself, collisions while an electron lingers at the face, and a thin film's own quantised bands. This method missed its lab check. The main method differed from 14 measured rises in resistivity of thin single-crystal films, of 6 elemental metals, by a factor of 1.8 on average (all too low), with a guessed roughness or cover and the other face diffuse. In the one magnet it was over fourfold too low. It differed from 12 measured effects of covering or roughening a face by a factor of 2.0 on average, and on differences between one metal's covers did hardly better than predicting none. Nearly all of those measurements are from one laboratory. No compound has a firm check. Earlier calculations of scattering at faces missed too. For adsorbates in eight small cells, a cutoff of 570 eV, a thicker slab and a denser self-consistent mesh each moved drift_lost by at most 1.5%, four times the summed k-points by at most 3% (but one bare face's by 7%), and a deeper and finer relaxation by at most 6%. Cells 1.5 times as wide moved it by at most 3% for four rough faces and by +13% for an oxidised one, and raised four lone adsorbates' cross-sections by 0 to 23%. A smearing of 0.2 eV can itself change a face's reflections. Quantum wave packets, in tight-binding models fitted to DFT, were run on wide unrelaxed films 4 to 10 nm thick, with a lifetime of 15 fs. Their rise over the bulk's resistivity was the following multiple of this model's for the same finite film: 1.07 to 1.4 for rough Cu(111) and Cu(100), 1.4 to 1.6 for rough Rh(111), 1.6 to 2.4 for rough Mo(100), 0.8 to 0.9 for flat Cu(111), 1.2 to 1.3 for flat Rh(111), and 1.6 to 1.9 for flat Mo(100). On flat Cu(100) they gave a rise of 2 to 4%, where this model gives under 0.5%."], "members": [{"member": "flat and bare", "r²SCAN": 0.634, "PBEsol": 0.623, "LAK": 0.654}, {"member": "about 8 C atoms on each nm², laid at random and annealed", "r²SCAN": 0.87, "PBEsol": 0.88, "LAK": 0.876}, {"member": "about 8 F atoms on each nm², laid at random and annealed", "r²SCAN": 0.915, "PBEsol": 0.922, "LAK": 0.933}, {"member": "about 8 H atoms on each nm², laid at random and annealed", "r²SCAN": 0.675, "PBEsol": 0.67, "LAK": 0.695}, {"member": "about 8 N atoms on each nm², laid at random and annealed", "r²SCAN": 0.799, "PBEsol": 0.808, "LAK": 0.806}, {"member": "about 8 O atoms on each nm², laid at random and annealed", "r²SCAN": 0.905, "PBEsol": 0.917, "LAK": 0.91}], "agreement": {"margin": 0.02, "all methods": {"on_each_member's_sign": {"agree": 6, "disagree": 0}, "on_each_pair's_order": {"agree": 14, "disagree": 0, "too_close_to_tell": 1}}, "PBEsol against r²SCAN": {"on_each_member's_sign": {"agree": 6, "disagree": 0}, "on_each_pair's_order": {"agree": 14, "disagree": 0, "too_close_to_tell": 1}, "mean_difference": 0.00367, "mean_absolute_difference_as_percent_of_the_mean_size": 1.1, "mean_absolute_difference_in_changes_between_members_as_percent_of_their_mean_size": 7.5}, "LAK against r²SCAN": {"on_each_member's_sign": {"agree": 6, "disagree": 0}, "on_each_pair's_order": {"agree": 14, "disagree": 0, "too_close_to_tell": 1}, "mean_difference": 0.0127, "mean_absolute_difference_as_percent_of_the_mean_size": 1.6, "mean_absolute_difference_in_changes_between_members_as_percent_of_their_mean_size": 5.9}}}]}